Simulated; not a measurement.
{"formula": "Y2Rh2O7", "space_group": "Fd-3m", "property": "relaxed structure and formation energy", "method": {"name": "r²SCAN", "program": "dft", "known_error": "On oxides and halides in our tests, it missed measured formation enthalpies by 0.07 eV per atom and volumes by 1% on average. Its competing phases and elements may have used any of our builds. Put on one zero, their energies agreed within 0.13 meV per atom in nine of ten, but about one magnetic run in fifty ended in another state."}, "notes": ["A learned potential took the relaxation's first steps, and DFT finished it. No distortion of lower symmetry was looked for, except any that an order of spins or orbitals brings, so the crystal may be unstable against one.", "The hull is built from a list of measured and predicted phases of these elements, in the same method. Most of those were relaxed by a learned potential and then loosely by DFT, which in a few left the potential's cell as it was.", "In our tests the cohesive energies of 22 transition metals missed by 0.4 eV per atom on average, and a compound carries its elements' errors in proportion.", "The states at the Fermi level are averaged over about 0.1 eV.", "A label such as O1 counts that element's sites, in the structure's order.", "The formation energy is relative to hcp Y (ferromagnetic in r²SCAN, unlike the real metal; the moments lower that metal by about 40 meV per Y atom), fcc Rh and O₂ molecules.", "Our list of phases has no other structure of this formula, so none was compared.", "Without a U, r²SCAN can turn an insulating oxide or halide with moments into a metal.", "The calculation leaves out spin–orbit coupling, which is strong on Rh, and can change or remove the moments, and with them the order and any gap.", "r²SCAN can give a metal moments that are too large, or that the real one lacks, and can choose the wrong order."], "caution": "Some of these results are doubtful; see the notes after them.", "values": {"formation_energy_eV_per_atom": -2.32, "energy_above_hull_meV_per_atom": 0, "cohesive_energy_eV_per_atom": 5.87, "band_gap_eV": 0.0, "states_at_fermi_level_per_eV_per_atom": 0.26, "unenhanced_sommerfeld_coefficient_mJ_per_K2_per_mol_of_atoms": 0.6, "density_g_per_cm3": 6.36, "volume_Å3_per_atom": 11.76, "magnetic_order": "ferromagnetic", "kind_of_order_is_decided_in_this_method": true, "net_moment_μB_per_formula_unit": 2.0, "dimensions_of_bonding": 3, "is_polar": false, "nearest_neighbours_Å": {"Rh–O": 1.99, "Y–O": 2.19}, "neighbours": {"Y": "8 O (2 at 2.19 and 6 at 2.44 Å)", "Rh": "6 O at 1.99 Å [RhO₆ octahedron, angles 81 to 99°]", "O1": "4 Y at 2.19 Å", "O2": "2 Rh at 1.99 Å (128° apart) and 2 Y at 2.44 Å"}, "shortest_distances_of_other_pairs_Å": {"Y–Y": 3.58, "Y–Rh": 3.58, "Rh–Rh": 3.58}, "lowest_mixture_of_other_formulas": [{"formula": "Y5Rh2O12", "space_group": "C2/m", "share_of_atoms": 0.576, "formation_energy_eV_per_atom": -2.874, "structure_is_from": "Alexandria"}, {"formula": "RhO2", "space_group": "P4_2/mnm", "share_of_atoms": 0.273, "formation_energy_eV_per_atom": -0.956, "structure_is_from": "the Materials Project"}, {"formula": "YRhO3", "space_group": "Pnma", "share_of_atoms": 0.151, "formation_energy_eV_per_atom": -2.443, "structure_is_from": "the Materials Project"}], "energy_above_that_mixture_meV_per_atom": -35}, "structure": {"origin_choice": 2, "cell": {"a": 10.116}, "sites": [["Y", "16c", 0, 0, 0], ["Rh", "16d", 0.5, 0.5, 0.5], ["O", "8a", 0.125, 0.125, 0.125], ["O", "48f", 0.4145, 0.125, 0.125]], "relaxed_in": "r²SCAN", "before_relaxation": {"source": "a calculated one from the Alexandria database", "space_group": "Fd-3m", "origin_choice": 2, "cell": {"a": 10.237}, "sites": [["Y", "16c", 0, 0, 0], ["Rh", "16d", 0.5, 0.5, 0.5], ["O", "8a", 0.125, 0.125, 0.125], ["O", "48f", 0.4136, 0.125, 0.125]]}}, "notes_on_the_results": {"notes": ["Through its 8 O, Y shares edges with 6 Y and 6 Rh. Through its 6 O, Rh shares edges with 6 Y, and corners with 6 Rh (Rh–O–Rh 128°).", "The relaxed crystal is itself among the listed phases, one built by analogy with a form of Y₂Ir₂O₇.", "The Rh ions lie on a symmetry axis and, by a rough count from the net moment, may have their d level partly filled, and no run started from a Jahn–Teller distortion that alternates from ion to ion. So r²SCAN could have missed a gap that needs such a distortion, or an order of the orbitals or charges."]}, "run_times": {"relaxation_and_ground_state": ["The learned potential PET-MAD, first guess at the structure, which DFT may not use (22 atoms): 12 s on 4 vCPUs (AMD EPYC).", "r²SCAN single point, 4 runs (22 atoms): from 11 s (5×5×5 k-mesh, light settings) to 21 s (4×4×4 k-mesh, spin-polarised) on 4 vCPUs (AMD EPYC), summing to 67 s.", "r²SCAN single point, 8 runs (spin-polarised): from 9 s (22 atoms, 7×7×7 k-mesh) to 55 s (44 atoms, 256 k-points) on 16 vCPUs (AMD EPYC), summing to 3.5 min.", "r²SCAN relaxation, 3 runs (spin-polarised): from 13 s (22 atoms, 6×6×6 k-mesh, 5 steps) to 43 s (44 atoms, 108 k-points, 5 steps) on 16 vCPUs (AMD EPYC), summing to 98 s.", "r²SCAN single point with band energies, 2 runs (22 atoms, 8×8×8 k-mesh, spin-polarised): 11 s (bands at 11 k-points) and 16 s (bands at 47 k-points) on 16 vCPUs (AMD EPYC).", "Together these used 94 vCPU-minutes."]}}